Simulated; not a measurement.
{"formula": "Tl2U3WO12", "space_group": "P-1", "property": "effective masses", "method": {"name": "r²SCAN+U without spin–orbit coupling or phonons, as the bare bands' conductivity masses, averaged over each edge's carriers at 300 K", "program": "The DFT code and BoltzTraP2 26.3.1"}, "notes": ["A carrier's mass is the harmonic mean over directions.", "The distance to the next band is the least at one k-point, among the states within 0.1 eV of the edge.", "The moments are held in their order, which a real crystal may have lost at 300 K. Another order, even of nearly the same energy, can halve or double a heavy mass.", "Values are capped at 50 mₑ. A heavier mass is only rough, and the interpolation's noise can make it far too light.", "These masses can depend strongly on the U, and with the same U two codes differed by a quarter in one of our tests. Real carriers in such a crystal may hop as small polarons, which are left out.", "In reality an actinide's 5f bands are much changed by spin–orbit coupling and by correlation, which are left out, so the figures for any edge that is made of them are only a rough guide.", "The remaining notes are on the crystal's structure and ground state.", "The ground state's moments on uranium are the spins alone, without the orbital moments that spin–orbit coupling brings. The real moments on uranium, and their order, may be quite different, or they may vanish.", "In our tests on UO₂, CeO₂ and CeF₃, the gap in r²SCAN+U was about 1 to 3 eV too narrow (against the measured gaps in Chen and Kaltsoyannis, J. Phys. Chem. C 126, 11426, 2022; Lukens et al., Chemical Science, 2023; and Itoh et al., Journal of Luminescence, 2009).", "With spin–orbit coupling a gap in r²SCAN+U is usually too narrow, so it needn't be nearer the real one than the gap without.", "r²SCAN+U can choose the wrong magnetic order, or give one to a crystal that really has none.", "With a U, an order of the d orbitals can distort a crystal far more than it really does."], "caution": "Some of these results are doubtful; see the notes after them.", "structure": {"cell": {"a": 7.716, "b": 7.734, "c": 7.744, "alpha": 61.52, "beta": 61.14, "gamma": 62.12}, "sites": [["Tl", "2i", 0.1847, 0.6953, 0.4644], ["U", "1a", 0, 0, 0], ["U", "1e", 0.5, 0.5, 0], ["U", "1f", 0.5, 0, 0.5], ["W", "1d", 0.5, 0, 0], ["O", "2i", 0.1777, 0.0623, 0.6807], ["O", "2i", 0.1974, 0.675, 0.0765], ["O", "2i", 0.2117, 0.0476, 0.0655], ["O", "2i", 0.4431, 0.9404, 0.2898], ["O", "2i", 0.446, 0.3242, 0.3112], ["O", "2i", 0.4492, 0.2857, 0.9406]], "relaxed_in": "r²SCAN+U (U = 1 eV on uranium and 3 eV on W)", "starting_structure": "a calculated one from the Alexandria database"}, "values": {"electron_mass_mₑ": "over 50", "electron_masses_by_direction_mₑ": {"at 21° from c": "over 50", "at 18° from the normal to the bc plane": "over 50", "at 21° from [01−1]": "over 50"}, "electron_density_of_states_mass_mₑ": 29, "effective_density_of_conduction_states_at_300_K_per_cm3": 3.8e+21, "distance_to_the_next_conduction_band_of_its_spin_eV": 0.0, "hole_mass_mₑ": "over 50", "hole_masses_by_direction_mₑ": {"at 8° from [01−1]": "over 50", "at 21° from the normal to the bc plane": "over 50", "along [111]": "over 50"}, "hole_density_of_states_mass_mₑ": 26, "effective_density_of_valence_states_at_300_K_per_cm3": 3.4e+21, "distance_to_the_next_valence_band_of_its_spin_eV": 0.02}, "ground_state": {"method": "r²SCAN+U", "program": "dft", "energy_above_hull_meV_per_atom": 49, "magnetic_order": "antiferromagnetic"}, "notes_on_the_results": {"notes": ["Electrons: 260 mₑ at 21° from c, 800 at 18° from the normal to the bc plane and 1200 at 21° from [01−1], with a harmonic mean of 510. Their density-of-states mass, with all bands and valleys, is 28.6 mₑ. At the edge's own wavevector, the next band of its spin lies 0.02 eV higher. Among the states within 0.1 eV of the edge, that vertical distance falls to zero.", "Holes: 2000 mₑ at 8° from [01−1], 3800 at 21° from the normal to the bc plane and 30000 along [111], with a harmonic mean of 3700. Their density-of-states mass, with all bands and valleys, is 26.3 mₑ. At the edge's own wavevector, the next band of its spin lies 0.04 eV lower. Among the states within 0.1 eV of the edge, that vertical distance falls to about 0.02 eV.", "The gap of these bands, 1.54 eV, is well under HSE06's, 2.86, so their edges may be other states than the real ones, or have other shapes.", "The magnetic cell is twice as large as the crystal's primitive cell. That folds the bands, so the next band can be the same one, brought from another wavevector.", "A check of the slopes at some points suggests that the interpolation makes the electrons about 11% too heavy.", "The remaining notes are on the crystal's structure and ground state.", "The crystal's relaxation began in space group R-3m with 18 atoms in the primitive cell, and didn't keep that symmetry.", "The ground state's band edges weren't searched for again with spin–orbit coupling, so its gap with that may be too wide."], "on_the_method": {"known_error": "We have no test on magnets or on bands as narrow as its electrons' and holes', whose masses depend strongly on the functional and the U, and whose real carriers often hop as small polarons."}}, "run_times": {"this_property": ["r²SCAN+U single point with band energies, 4 runs (36 atoms, 72 k-points, spin-polarised): from 11 min (bands at 52 k-points) to 17 min (bands at 320 k-points) on 16 vCPUs (Intel Xeon), summing to 60 min.", "BoltzTraP2, band interpolation and Boltzmann transport (36 atoms, 16 bands, 311 irreducible k-points): 4 s on 4 vCPUs (Intel Xeon).", "Together these used 16 vCPU-hours."]}}